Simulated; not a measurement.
{"formula": "Rb6OBr4", "space_group": "R-3c", "property": "Seebeck coefficient against doping and temperature", "of": {"carriers": "holes"}, "method": {"name": "Boltzmann equation at a constant relaxation time, on HSE06's bands with spin–orbit coupling, as our own script fitted them to its levels and r²SCAN's", "program": "The DFT code and BoltzTraP2 26.3.1", "known_error": "In our only tests with gaps over 1 eV in r²SCAN, on three oxides and TiCoSb, whose gaps reach 2.2 eV, it fell short of all 14 measured coefficients, typically by a third. Our checks add no k-points between the lines that a note describes, so a value can occasionally be off by several times what they show, above all where many bands cross near an edge, as in a supercell."}, "notes": ["Each mass is that of one parabolic band with as many holes and the same conductivity or Seebeck coefficient.", "The values without an axis are for grains of all orientations side by side.", "While one sign of carrier conducts, the coefficient depends on how the relaxation time changes with energy, and not on its length. The second set of values has scattering in proportion to the density of states, which in doped crystals missed measurements by more, nearly always falling short, and sometimes had the wrong sign.", "Doping only moves the Fermi level in the static crystal's bands, which is crude at 10²¹ per cm³. Phonon drag and polarons are left out, and whether the crystal can be so doped or so heated isn't calculated.", "The remaining notes are on the crystal's structure and ground state.", "The gap in r²SCAN+rVV10 is typically 20 to 30% too narrow, by our tests."], "caution": "Some of these results are doubtful; see the notes after them.", "structure": {"cell": {"a": 12.864, "c": 16.465}, "sites": [["Rb", "36f", 0.0253, 0.1823, 0.4041], ["O", "6b", 0, 0, 0], ["Br", "6a", 0, 0, 0.25], ["Br", "18e", 0.3711, 0, 0.25]], "relaxed_in": "r²SCAN+rVV10", "starting_structure": "a measured one from the Crystallography Open Database"}, "values": {"net_doping_per_cm3": [1e+18, 1e+19, 1e+20, 1e+21], "seebeck_coefficient_microvolt_per_K": {"300 K": [789, 591, 392, 193], "600 K": [816, 618, 419, 216], "900 K": [822, 624, 425, 222]}, "seebeck_coefficient_with_scattering_by_density_of_states_microvolt_per_K": {"300 K": [741, 542, 344, 146], "600 K": [793, 595, 396, 194], "900 K": [808, 610, 411, 208]}, "seebeck_coefficient_by_axis_microvolt_per_K": {"a": {"300 K": [801, 602, 404, 206], "600 K": [822, 624, 425, 222], "900 K": [827, 628, 429, 226]}, "c": {"300 K": [783, 585, 386, 186], "600 K": [812, 614, 415, 212], "900 K": [820, 621, 422, 219]}}, "conductivity_over_relaxation_time_1e18_per_ohm_m_s": {"300 K": [0.00039, 0.0038, 0.038, 0.33], "600 K": [0.00017, 0.0017, 0.017, 0.16], "900 K": [0.00011, 0.0011, 0.011, 0.1]}, "conductivity_over_relaxation_time_by_axis_1e18_per_ohm_m_s": {"a": {"300 K": [0.0002, 0.002, 0.02, 0.18], "600 K": [9.6e-05, 0.00096, 0.0095, 0.088], "900 K": [6.3e-05, 0.00063, 0.0063, 0.059]}, "c": {"300 K": [0.00076, 0.0075, 0.074, 0.64], "600 K": [0.00032, 0.0032, 0.032, 0.29], "900 K": [0.00021, 0.0021, 0.02, 0.19]}}, "fermi_level_below_the_valence_band_top_eV": {"300 K": [-0.2, -0.14, -0.08, -0.02], "600 K": [-0.45, -0.33, -0.21, -0.09], "900 K": [-0.7, -0.52, -0.34, -0.15]}, "conductivity_mass_in_electron_masses": {"300 K": [73, 73, 74, 85], "600 K": [160, 160, 170, 180], "900 K": [250, 250, 260, 280]}, "seebeck_mass_in_electron_masses": {"300 K": [9.9, 9.9, 9.8, 9.0], "600 K": [6.1, 6.1, 6.0, 5.5], "900 K": [4.3, 4.2, 4.2, 3.9]}, "highest_power_factor_over_relaxation_time_1e10_W_per_m_K2_s": {"300 K": 1.2, "600 K": 0.73, "900 K": 0.5}, "doping_at_that_power_factor_per_cm3": {"300 K": 9e+20, "600 K": 1e+21, "900 K": 1e+21}, "seebeck_coefficient_at_that_power_factor_microvolt_per_K": {"300 K": 200, "600 K": 216, "900 K": 222}, "gap_of_these_bands_eV": 2.86}, "ground_state": {"method": "r²SCAN+rVV10", "program": "dft", "energy_above_hull_meV_per_atom": 0, "magnetic_order": "none"}, "notes_on_the_results": {"notes": ["The holes are so heavy that they may hop rather than move in bands, which the calculation assumes.", "The bands are r²SCAN's, corrected by a fit to HSE06's own levels at 33 k-points. Near the edges the fit misses a point that is left out of it by about 1 meV, on average.", "The bands have a gap of 2.86 eV, against a gap of 2.08 eV in r²SCAN with spin–orbit coupling.", "Within 0.3 eV of their top, the valence bands have maxima at Γ (one valley), at Γ (one valley, shared by 4 bands, 0.03 eV lower) and at the zone-boundary point k = (0.5, 0, 0.5) (one valley, 0.07 eV lower). Here k is in the reciprocal axes of the conventional cell. Valleys with a barrier of under 15 meV between them count as one. Where two bands cross, the interpolation can make the crossing look like a valley.", "The sums count the calculated bands' states within 1.2 eV of the band edges, with BoltzTraP2's limit on the Fermi function's argument (fd._FD_XMAX) set to 60. For the second set, our script finds the mean squared velocity at each energy in bins of 0.005 meV, on up to eight randomly shifted k-meshes.", "BoltzTraP2 interpolated the bands from 223 k-points that symmetry leaves distinct, and misses further points near the edges by about 1 meV. The crystal's lattice planes lie up to 9.2 Å apart, so each k-point near a band edge was put on a line of 12 across the zone, at right angles to those planes. As a check, the sums were repeated with lines of half as many, with other random shifts. That changes the given tables of Seebeck coefficients and conductivities by 2% or less, with a coefficient's size taken as at least 86 μV/K and at most 500.", "The highest power factor is sought among the dopings of 10¹⁷ to 10²¹ per cm³ that give the coefficient the carriers' own sign, and leave the Fermi level within 0.5 eV of the gap. At 600 and 900 K it is still rising at one of those limits."]}, "run_times": {"this_property": ["r²SCAN single point, 2 runs (22 atoms): 16 s (3×3×3 k-mesh) and 22 s (54 k-points) on 4 vCPUs (AMD EPYC).", "r²SCAN single point with band energies (22 atoms, 3×3×3 k-mesh, bands at 24 k-points): 13 s on 16 vCPUs (AMD EPYC).", "r²SCAN single point with band energies (22 atoms, 3×3×3 k-mesh, bands at 3 k-points): 19 s on 4 vCPUs (AMD EPYC).", "r²SCAN+SOC single point with band energies, 4 runs (22 atoms, 3×3×3 k-mesh): from 25 s (bands at 3 k-points) to 76 s (bands at 22 k-points) on 16 vCPUs (Intel Xeon), summing to 3.2 min.", "Gaussian-process model of a hybrid's correction to the bands, 3 runs: 1 s each on 4 vCPUs (AMD EPYC), summing to 3 s.", "HSE06+SOC single point with band energies, 5 runs (22 atoms, 9 k-points, bands at 6 k-points, light settings): 93 s to 5.1 min each on 32 vCPUs, summing to 15 min.", "r²SCAN+SOC single point with band energies, 2 runs (22 atoms, 3×3×3 k-mesh): 2.3 min (bands at 87 k-points) and 2.5 min (bands at 86 k-points) on 16 vCPUs (Intel Xeon).", "BoltzTraP2, band interpolation and Boltzmann transport, 2 runs (22 atoms, 8 bands): 5 s (150 irreducible k-points) and 7 s (223 irreducible k-points) on 4 vCPUs (AMD EPYC).", "BoltzTraP2, band interpolation and search for valleys (22 atoms, 8 bands, 56 irreducible k-points): 2 s on 4 vCPUs (AMD EPYC).", "Together these used 10 vCPU-hours."]}}